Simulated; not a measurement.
{"formula": "FeN2Se2", "space_group": "C2/m", "property": "electric field gradients and quadrupole couplings", "method": {"name": "r²SCAN+rVV10", "program": "dft", "known_error": "These runs use the DFT code's usual PAW data, as the ground state did."}, "notes": ["The gradients are for atoms at rest. Vzz is the tensor's principal value of largest size. A coupling is the size of eQVzz/h, for the isotope's tabulated quadrupole moment Q (Stone, IAEA, INDC(NDS)-0833, 2021).", "The gradients are those of the magnetic state, whose order, uneven filling of the orbitals or slight distortion can give a site a gradient or an asymmetry that the structure's symmetry forbids. Where it makes a site's atoms differ, the largest is given. An NQR line leaves out the hyperfine field of that order, which would split it.", "The remaining notes are on the crystal's structure and ground state.", "r²SCAN+rVV10 can give a metal moments that are too large, or that the real one lacks, and can choose the wrong order."], "caution": "Some of these results are doubtful; see the notes after them.", "values": {"sites": {"Fe": {"Vzz_1e21_V_per_m2": 8.93, "asymmetry": 0.16}, "N": {"Vzz_1e21_V_per_m2": -11.6, "asymmetry": 0.01, "Vzz_axis": "towards a neighbouring N", "isotope": "14N", "quadrupole_coupling_size_MHz": 5.75, "highest_NQR_line_MHz": 4.32}, "Se": {"Vzz_1e21_V_per_m2": -11.1, "asymmetry": 0.65}}}, "structure": {"cell": {"a": 6.001, "b": 3.35, "c": 9.908, "beta": 95.04}, "sites": [["Fe", "2a", 0, 0, 0], ["N", "4i", -0.038, 0, 0.5482], ["Se", "4i", 0.3094, 0, 0.8588]], "relaxed_in": "r²SCAN+rVV10", "starting_structure": "a calculated one from the Alexandria database"}, "ground_state": {"method": "r²SCAN+rVV10", "program": "dft", "energy_above_hull_meV_per_atom": 75, "magnetic_order": "ferromagnetic", "kind_of_order_is_decided_in_this_method": false}, "notes_on_the_results": {"notes": ["By Löwdin's projections in the DFT code, N's p orbital along the axis of Vzz holds 1.36 electrons, and the two across it 0.99 each on average. These counts move charge from anions to cations, so they compare only between sites with like neighbours, and to about 0.03 electron. In our tests such counts followed large changes of a gradient, but not always those of about 10%.", "At Fe and Se, a coarser mesh of k-points may change the gradient by up to a quarter, or by 0.04 × 10²¹ V/m² where it is small.", "The remaining notes are on the crystal's structure and ground state.", "The magnetic order is undecided, since the lowest states are too close to rank with confidence."]}, "run_times": {"this_property": ["r²SCAN+rVV10 single point with electric field gradients (5 atoms, 4,032 k-points, spin-polarised): 2.8 min on 16 vCPUs (Intel Xeon).", "r²SCAN+rVV10 single point with electric field gradients on a coarser k-mesh as a check (5 atoms, 1,920 k-points, spin-polarised): 68 s on 16 vCPUs (Intel Xeon).", "r²SCAN+rVV10 single point (5 atoms, 1,024 k-points, spin-polarised): 41 s on 16 vCPUs (AMD EPYC).", "Together these used 73 vCPU-minutes."]}}